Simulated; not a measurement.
{"formula": "GdPtBi", "space_group": "F-43m", "property": "plasma frequency and Fermi velocity", "method": {"name": "r²SCAN+rVV10", "program": "The DFT code and BoltzTraP2 26.3.1", "known_error": "In our tests on 28 metals, its plasma frequencies missed the measured ones by 13% in the median and were mostly too high, most of all in the magnets Fe and FeSn, at 1.7 and 2.6 times the measured."}, "notes": ["These are the figures of the magnetic order that is given, and can change much with that order."], "caution": "Some of these results are doubtful; see the notes after them.", "values": {"plasma_frequency_eV": null, "rms_fermi_velocity_1e5_m_per_s": null, "resistivity_times_mean_free_path_1e-16_ohm_m2": null}, "structure": {"cell": {"a": 6.711}, "sites": [["Gd", "4a", 0, 0, 0], ["Pt", "4c", 0.25, 0.25, 0.25], ["Bi", "4b", 0.5, 0.5, 0.5]], "relaxed_in": "r²SCAN+rVV10", "starting_structure": "a calculated one from the Materials Project"}, "ground_state": {"method": "r²SCAN+rVV10", "program": "dft", "energy_above_hull_meV_per_atom": 0, "magnetic_order": "antiferromagnetic"}, "notes_on_the_results": {"notes": ["BoltzTraP2 interpolated the bands from 2480 irreducible k-points. The sums over the Fermi surface are at 300 K, without spin–orbit coupling, averaged over magnetic domains. The plasma frequency is Drude's, unscreened. All electrons are taken to have one mean free path λ, which isn't calculated. Correlations that make electrons heavier are left out. The figures below failed a check, so they are only a guide, and aren't given as values.", "The plasma frequency is 0.23 eV in all directions. The root-mean-square velocity is 2.96 × 10⁵ m/s. On their own k-mesh, these sums have 0.006 states per eV and atom at the Fermi level.", "The resistivity times λ is 3000 × 10⁻¹⁶ Ω m² in all directions. A product of over 999 isn't given as a value, since it is only rough, and the k-mesh's noise can make it far too low.", "With under 0.02 states per eV and atom at the Fermi level the sums are unsure, since the k-meshes may miss or misjudge such small pockets of carriers. The valence and conduction bands overlap by next to nothing, if at all, so the number of carriers depends strongly on the temperature.", "The remaining notes are on the crystal's structure and ground state.", "The ground state's bands, in r²SCAN+rVV10, touch or overlap only slightly, and that functional can close a real gap.", "r²SCAN+rVV10 can choose the wrong magnetic order in a metal."]}, "run_times": {"this_property": ["r²SCAN+rVV10 single point with band energies, 12 runs (6 atoms, 1,372 k-points, spin-polarised): from 20 s (bands at 58 k-points) to 60 s (bands at 827 k-points) on 16 vCPUs (AMD EPYC), summing to 7.3 min.", "BoltzTraP2, band interpolation and Boltzmann transport, 5 runs (6 atoms, 6 bands): from 4 s (58 irreducible k-points) to 38 s (2,480 irreducible k-points) on 4 vCPUs (AMD EPYC), summing to 62 s.", "Together these used 2.0 vCPU-hours."]}}